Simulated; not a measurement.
{"formula": "RbSn2(PO4)3", "space_group": "R-3", "property": "point defect", "of": {"defect": "interstitial Sn"}, "method": {"name": "DD-RSH-CAM supercell at one k-point, with the atoms held where r²SCAN left them after a search in PBEsol, and corrected for its size", "program": "VASP 6.6.1, with our DFT code for the band gap and the permittivities, and pydefect 0.10.1 for the correction"}, "notes": ["Only its likeliest places were calculated, so a lower one may have been missed. Only the nearest neighbours are listed, so longer bonds may be left out.", "The remaining notes are on the crystal's structure and ground state.", "The gap in r²SCAN is typically 20 to 30% too narrow, by our tests."], "caution": "Some of these results are doubtful; see the notes after them.", "values": {"host_band_gap_eV": 8.32, "stable_charges": [4, 2, 0], "further_charges_may_be_stable": true, "transition_levels": [{"charges": "+4/+2", "above_valence_band_eV": 2.53, "below_conduction_band_eV": 5.79}, {"charges": "+2/0", "above_valence_band_eV": 5.45, "below_conduction_band_eV": 2.87}]}, "structure": {"cell": {"a": 8.332, "c": 24.115}, "sites": [["Rb", "3a", 0, 0, 0], ["Rb", "3b", 0, 0, 0.5], ["Sn", "6c", 0, 0, 0.1493], ["Sn", "6c", 0, 0, 0.3443], ["P", "18f", 0.0017, 0.2894, 0.2505], ["O", "18f", 0.0299, 0.8265, 0.0955], ["O", "18f", 0.0392, 0.2174, 0.1965], ["O", "18f", 0.0743, 0.8557, 0.3964], ["O", "18f", 0.0896, 0.8593, 0.7042]], "relaxed_in": "r²SCAN", "starting_structure": "a measured one from the Crystallography Open Database"}, "ground_state": {"method": "r²SCAN", "program": "our DFT code", "energy_above_hull_meV_per_atom": 0, "magnetic_order": "none"}, "notes_on_the_results": {"notes": ["Charges from +4 to 0 were calculated, in a supercell of 108 atoms whose images lie 9.4 Å apart. There, at one mean-value k-point, away from Γ, VASP relaxed 19 defect structures with PBEsol, and then, with r²SCAN, the best at each charge that the defect held. A relaxation stops, often at its first step in the second functional, once it is predicted to gain under 4 meV more in the first or 8 meV in the second, and that gain is counted. One that runs out of steps may have up to 50 meV left. The size correction (after Kumagai and Oba) uses a static permittivity of 6.7.", "VASP then ran DD-RSH-CAM on five of the defect's structures and on the perfect cell, with the atoms held. Those are the states that were stable in r²SCAN or might become so, and the hybrid hasn't tested any other charge. The valence-band top is the perfect cell's highest level, moved by r²SCAN's step from its k-point to the true top, and the gap of 8.3 eV is DD-RSH-CAM's by our DFT code. These values leave out spin–orbit coupling, which hardly changes the ground state's gap. DD-RSH-CAM's share of exact exchange falls from 100% at short range to 36% at long range, which is the inverse of the crystal's electronic permittivity, and is half way between at 0.3 Å.", "As the Fermi level rises through the gap, the defect's charge goes from +4 to +2, then 0. (+4/+2) lies 2.53 eV above the valence-band top and 5.79 eV below the conduction-band bottom. It takes more than one electron at once (negative U), and there the charge +3 lies 0.16 eV higher. (+2/0) lies 5.45 eV above the valence-band top and 2.87 eV below the conduction-band bottom. It takes more than one electron at once (negative U), and there the charge +1 lies 0.61 eV higher. No negative state was found to be stable in the gap.", "Counting from the valence-band top, the study from r²SCAN's energies, in HSE06's gap of 5.7 eV, has (+4/+2) at 0.97 eV; (+2/0) at 3.66 eV. That puts (+4/+2) 4.73 eV and (+2/0) 2.04 eV below HSE06's conduction-band bottom.", "At a charge of +2, it has 7 O at 2.29 to 2.64 Å. At a charge of 0, it has 4 O at 2.16 to 2.59 Å, and 2 O atoms have moved 1.2 Å off their sites. At a charge of +4, it has 6 O at 2.02 to 2.19 Å.", "At a charge of 0, DD-RSH-CAM leaves a force of 1.2 eV/Å, net of any in the perfect cell, on an atom, so that state might gain up to some tenths of an eV by relaxing.", "No run was made at a negative charge, since the search stops where PBEsol shows no level of the defect's own for more electrons, so such a state isn't ruled out.", "In the study in r²SCAN, the last hole at a charge of +4 is bound hardly more deeply, if at all, than one that traps itself in the perfect crystal, which gains 0.92 eV with its self-interaction avoided. So it may belong or pass to the host, and that charge may not be stable. In our tests on nine oxides of Zn, Cd or main-group metals, DD-RSH-CAM's gap was always wider than the measured one, by 0.7 eV on average. So this gap may be too wide, and levels may lie nearer one edge or both than is given."], "on_the_method": {"known_error": "This sort of defect wasn't checked systematically, but donors' levels deeper than 0.1 eV were 0.4 eV from measured ones on average, and anion vacancies' 0.2 eV."}}, "run_times": {"this_property": ["Our DFT code, r²SCAN DFPT permittivity and Born charges with their ground state (36 atoms, 25 k-points, further k-points of its own for the field's response): 18 s on 16 vCPUs (AMD EPYC).", "Our DFT code, RPA@r²SCAN dielectric matrix at one q-point with its ground state (36 atoms, 1 k-point, 2,016 empty bands, 150 eV screening cutoff): 42 s on 16 vCPUs (AMD EPYC).", "Our DFT code, DD-RSH-CAM single point (36 atoms, 16 k-points): 67 s on 16 vCPUs (AMD EPYC).", "Our DFT code, r²SCAN single point (36 atoms, 25 k-points): 11 s on 4 vCPUs (AMD EPYC).", "Our DFT code, HSE06 single point (36 atoms, 16 k-points): 59 s on 16 vCPUs (AMD EPYC).", "Our DFT code, r²SCAN single point with band energies (36 atoms, 50 k-points, bands at 4 k-points): 9 s on 16 vCPUs (AMD EPYC).", "Our DFT code, r²SCAN DFPT Γ-point phonons, permittivity and Born charges with their ground state (36 atoms, 25 k-points, further k-points of its own for the field's response): 83 s on 16 vCPUs (AMD EPYC).", "pydefect, finite-size charge corrections, 23 runs: 2 to 4 s each on 4 vCPUs (AMD EPYC), summing to 62 s.", "Its runs, timed or not, include those on the perfect crystal, and the semilocal search for the defect's structures."]}}